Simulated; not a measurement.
{"formula": "KVO(PO4)", "space_group": "Pna2_1", "property": "magnetic ordering temperature, exchange couplings and magnons", "method": {"name": "r²SCAN+U (U = 1 eV on V) fit to collinear orders' energies, with a classical Monte Carlo", "program": "The DFT code and UppASD 6.0.2", "known_error": "On oxides and fluorides with a U it was mostly too low, and came within a quarter of the measured ordering temperature for 7 of 9 in our first test but only 1 of 11 in a second, where it gave 0.1 to 2 times the measured one, and it was far too high for a ferromagnetic iodide."}, "notes": ["These values belong to the calculated collinear order, which may well not be the real one, and another order would have others.", "The couplings are from the energies of collinear orders, with the relaxed crystal held. 22 runs were made, in cells of up to 128 atoms. The k-meshes have 8 to 12 points.", "The Curie–Weiss temperature is much rougher than an ordering temperature, and can have the wrong sign where couplings compete.", "A coupling's neighbours are the number of such pairs that an atom of its first site has, on average.", "With the same couplings, quantum spins S would have mean-field and Curie–Weiss temperatures (S + 1)/S times as large as these classical ones.", "With a U the couplings and magnons may still be too strong. Classical spins order too low, which can hide that in the temperature.", "An element's sites are numbered as they come in the structure.", "The remaining notes are on the crystal's structure and ground state.", "r²SCAN+U can choose the wrong magnetic order, or give one to a crystal that really has none.", "A U can give moments to a compound with one d electron that really has none, as it does the metal SrVO₃, and VO₂, whose ions really pair."], "caution": "Some of these results are doubtful; see the notes after them.", "values": {"curie_temperature_K": null, "mean_field_temperature_K": 52, "curie_weiss_temperature_K": 52, "model_keeps_the_order": true, "magnon_bandwidth_meV": 53, "mean_spins_with_what_they_induce_μB": {"V1": 1.0, "V2": 1.0}, "chief_couplings": [{"pair": "V1–V2", "distance_Å": 3.42, "neighbours": 1, "J_meV": 12.4}, {"pair": "V1–V2", "distance_Å": 3.5, "neighbours": 1, "J_meV": 0.5}, {"pair": "V1–V2", "distance_Å": 5.51, "neighbours": 1, "J_meV": 0.29}, {"pair": "V1–V2", "distance_Å": 5.68, "neighbours": 1, "J_meV": -0.31}, {"pair": "V1–V2", "distance_Å": 5.71, "neighbours": 1, "J_meV": 0.26}, {"pair": "V1–V2", "distance_Å": 5.84, "neighbours": 1, "J_meV": -0.19}, {"pair": "V2–V2", "distance_Å": 6.14, "neighbours": 2, "J_meV": -0.04}, {"pair": "V2–V2", "distance_Å": 6.14, "neighbours": 2, "J_meV": 0.03}, {"pair": "V2–V2", "distance_Å": 6.39, "neighbours": 2, "J_meV": 0.11}, {"pair": "V1–V1", "distance_Å": 6.15, "neighbours": 2, "J_meV": 0.1}, {"pair": "V1–V1", "distance_Å": 6.91, "neighbours": 2, "J_meV": 0.3}]}, "structure": {"cell": {"a": 12.765, "b": 6.371, "c": 10.496}, "sites": [["K", "4a", 0.1044, 0.2035, 0], ["K", "4a", 0.1243, 0.7787, 0.2551], ["V", "4a", 0.1258, 0.4945, 0.5655], ["V", "4a", 0.2473, 0.7712, 0.8128], ["P", "4a", 0.0027, 0.3333, 0.3039], ["P", "4a", 0.1807, 0.9976, 0.5499], ["O", "4a", 0.0094, 0.5262, 0.6843], ["O", "4a", 0.0179, 0.4788, 0.4188], ["O", "4a", 0.0929, 0.8103, 0.8203], ["O", "4a", 0.1008, 0.1957, 0.2831], ["O", "4a", 0.1112, 0.188, 0.5793], ["O", "4a", 0.1109, 0.8063, 0.5228], ["O", "4a", 0.2193, 0.5403, 0.6735], ["O", "4a", 0.2261, 0.4545, 0.4227], ["O", "4a", 0.2447, 0.4538, 0.1626], ["O", "4a", 0.2463, 0.5339, 0.9341]], "relaxed_in": "r²SCAN+U (U = 1 eV on V)", "starting_structure": "a measured one from the Crystallography Open Database"}, "measured": ["The measured magnetic order is antiferromagnetic, doubling the 6.4 Å axis, at 1.5 K, by neutron diffraction, on a powder (Mukharjee et al., arXiv:2109.06840, 2021).", "The measured Néel temperature is about 2.7 K, from the specific heat, on a polycrystal (Mukharjee et al., arXiv:2109.06840, 2021).", "A real order can be non-collinear, or repeat over a longer distance than any of the few arrangements that are calculated."], "ground_state": {"method": "r²SCAN+U", "program": "dft", "energy_above_hull_meV_per_atom": 0, "magnetic_order": "ferromagnetic", "kind_of_order_is_decided_in_this_method": false}, "notes_on_the_results": {"notes": ["They are fitted to E = −Σ J e·e over pairs of unit vectors, so a positive J favours parallel spins. There are 16 couplings, out to 7.2 Å, which take in those of longer bonds. Of the couplings, 5 are too small to tell from none, and taken as none. The fit misses the energies by 0.01 meV per spin, where those energies span 13 meV per spin.", "All of one atom's couplings add up to: V1 +13.8, V2 +13.2 meV.", "This order isn't quite stable in the model, but cooling it in UppASD finds nothing that is lower by a thousandth of its energy.", "In a classical Monte Carlo (UppASD) it orders at 3.6 K, against 52 K in mean field. Many other orders have almost the same energy, and the order in which the simulated sample began may only be frozen in, so the Monte Carlo's figure is an upper bound.", "The magnons are from linear spin-wave theory without anisotropy, and some spins twist almost freely, at least in one direction, so no stiffness is given for the long waves.", "The remaining notes are on the crystal's structure and ground state.", "The magnetic order is undecided, since the lowest states are too close to rank with confidence.", "The gap depends on the order: in r²SCAN+U and on the same k-points, another state, with opposed spins and no net moment, has a gap that is 0.09 eV wider."]}, "run_times": {"this_property": ["r²SCAN+U single point, 22 runs (spin-polarised): from 21 s (64 atoms, 12 k-points) to 3.8 min (128 atoms, 8 k-points) on 16 vCPUs, summing to 28 min.", "UppASD, classical Heisenberg Monte Carlo temperature scan with the model's ground state and spin waves (8 spins and 44 couplings per cell, supercells of some thousands of spins): 39 s on 16 vCPUs (AMD EPYC).", "Together these used 7.6 vCPU-hours."]}}